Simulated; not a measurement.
{"material": "amorphous SiO₂/largely crystalline HfO₂ with an oxide layer of 75% P and 25% Ba", "family": "dipole layers between amorphous silica and largely crystalline hafnia", "design": {"dopant": "P", "codopant": "Ba", "share": 25}, "added_cations_1e14_per_cm2": {"Ba": 1.81, "P": 5.44}, "method": "Learned potentials made this structure. NEP89 quenched the two films, and PET-MAD relaxed them, and then, with every mass set to 25 u, melted the middle of the stack at 5000 K, held it at 3200 K for 4.5 ps, cooled it to 1400 K in 9 ps and then to 100 K, and relaxed it. r²SCAN at 500 eV (PAW, Γ point, dipole correction) then relaxed it for up to 12 steps, towards 0.12 eV/Å. Atoms tagged 0 stayed where the potentials put them, and those tagged 2 moved as one body. The undoped stacks' and crystalline oxides' values were calculated beforehand in the DFT code, with the same PAW files. A threshold shift is the vacuum step of a blank, which is the same stack with a layer of HfO₂, less this stack's. In trials with P alone, no chain of bonds joined the silica to the hafnia in 3 of 16 cells. The shift of such a cell is that of two separate faces with the oxide between them, and not of a bonded gate stack.", "check_against_measurements": "This method missed its check: for six elements, differences between mean shifts were 0.32 V off, where 0.25 was allowed and predicting no change gives 0.44. That supports a large change's direction, and not its size. The other quantities are unchecked. No measured shift was compared for Ba. No measured shift was compared for P.", "limits": "There is no silicon channel, gate metal or fixed charge, and the layer was put at the interface by hand. The potentials have no explicit long-range electrostatics. PET-MAD's energies favour large dipoles more than r²SCAN's do, so it probably exaggerates differences between layers. The slab's free faces can set its gap. The melt's height is fixed by an assumed volume for each oxide, which the added thickness mostly repeats.", "note": "This is one small glass. Its step scatters from glass to glass by 0.6 to 1.2 V, depending on the layer, so only the mean of many is a prediction. A state's shares are as the DFT code divides it among the atoms, and another division would give other shares.", "zero_of_the_shifts": "The blank only adds HfO₂ to HfO₂, which should shift nothing, yet its vacuum step lies 0.26 ± 0.05 V from that of the stack with no layer, for an unknown cause. So the zero of these shifts is unsure by about that much, and those from the blank were mostly more negative than the measured ones.", "threshold_shift_of_all_cells_V": {"mean": -0.817, "standard_error": 0.097, "cells": 127, "mean_from_the_stack_with_no_layer": -0.553}, "r2SCAN": {"vacuum_step_hafnia_less_silica_eV": -0.607, "slab_gap_eV": 4.322, "highest_filled_state_shares": {"O": 0.96, "Si": 0.0, "Hf": 0.02, "Ba": 0.0, "P": 0.02}, "lowest_empty_state_shares": {"O": 0.39, "Si": 0.0, "Hf": 0.61, "Ba": 0.0, "P": 0.0}, "threshold_shift_V": -0.978, "largest_force_left_eV_per_angstrom": 0.095, "dopants": {"Ba": {"effective_coordination_number": 6.44, "oxygen_bond_angstrom": 2.813, "share_of_its_oxygens_on_Si": 0.14, "share_of_its_oxygens_on_Hf": 0.5}, "P": {"effective_coordination_number": 3.86, "oxygen_bond_angstrom": 1.54, "share_of_its_oxygens_on_Si": 0.0, "share_of_its_oxygens_on_Hf": 0.64}}, "Si_O_Si_bridges": 48, "oxygens_on_one_Si": 0, "O_O_bonds": 0}, "structure_from_the_learned_potentials": {"cell_angstrom": [10.5, 10.5, 30.0], "elements": "O O Si O O O O Si O O O Si O O O Si O Si Si O O O O O O O Si O Si Si O O O Si O O Si O Si O Si O O O O Si O O Si O Si O O O O Si O O Si O O Si Si O O Si Si O Si Si O O O Hf O Hf O Hf Hf Hf Hf Hf O O O O O Hf O O O O O O O Hf O Hf O Hf O Hf O O Hf O Hf O Hf O O O Hf O O O O Hf O O O O O Hf O Hf Hf O O O Hf O Hf O O O O Hf O Hf O O O O O O O O O O O O Ba P O O O P O O Ba P P O O O P P O", "tags": "0111011001111001111101001101100101010000011001100000110001111011000011011112221212222212111212112221222111221211112221221212112112111111222221211111111111111111111111111", "positions_angstrom": [[8.967, 6.445, 8.171], [9.957, 10.385, 12.66], [1.346, 3.401, 11.937], [5.037, 6.782, 9.733], [9.405, 0.626, 8.057], [8.6, 6.164, 12.432], [9.192, 4.862, 10.257], [9.169, 3.607, 6.302], [5.308, 5.463, 5.344], [5.522, 3.046, 12.872], [7.905, 8.853, 12.544], [7.667, 7.385, 11.897], [3.753, 7.912, 11.744], [7.286, 8.563, 7.935], [1.901, 3.538, 7.584], [0.772, 0.355, 11.831], [8.419, 0.023, 10.519], [2.022, 4.343, 8.98], [9.633, 10.34, 9.438], [2.896, 9.449, 9.699], [4.008, 9.13, 7.424], [3.606, 4.729, 9.126], [6.119, 5.39, 7.776], [0.86, 5.498, 8.844], [4.547, 10.49, 11.423], [7.529, 1.016, 12.845], [3.455, 10.267, 8.419], [8.011, 3.549, 12.141], [3.313, 9.414, 11.261], [6.698, 5.622, 6.224], [3.082, 10.198, 5.262], [0.459, 0.315, 10.229], [2.336, 0.606, 7.596], [8.416, 10.334, 12.14], [7.866, 4.524, 5.877], [1.049, 1.862, 12.268], [9.377, 0.523, 6.43], [7.292, 7.122, 5.868], [1.704, 3.716, 5.982], [3.676, 7.601, 5.128], [1.979, 0.696, 6.001], [2.042, 9.895, 12.134], [6.11, 7.061, 12.234], [3.804, 6.419, 7.308], [4.608, 0.813, 8.942], [4.19, 3.642, 12.096], [6.397, 1.855, 10.725], [8.884, 2.026, 5.978], [8.414, 7.812, 8.846], [9.402, 3.874, 7.887], [4.685, 5.792, 8.499], [0.396, 0.261, 5.853], [1.571, 3.565, 10.33], [2.713, 3.73, 12.777], [2.661, 4.949, 5.419], [9.754, 5.168, 8.792], [0.123, 4.007, 5.62], [0.083, 4.318, 12.403], [6.892, 2.395, 12.202], [4.44, 5.206, 11.736], [7.789, 7.491, 10.294], [7.172, 8.71, 6.301], [9.101, 4.717, 11.855], [3.977, 2.566, 10.88], [8.358, 9.813, 5.932], [4.127, 9.036, 5.807], [3.829, 6.07, 5.725], [2.122, 2.226, 5.425], [4.808, 6.72, 11.333], [4.899, 1.294, 10.467], [5.762, 9.239, 5.635], [9.709, 8.766, 9.057], [3.94, 4.39, 21.075], [7.47, 3.199, 19.376], [8.491, 5.272, 15.706], [3.884, 9.425, 23.337], [0.383, 5.544, 24.817], [2.132, 1.589, 24.44], [3.704, 8.192, 19.571], [7.38, 4.181, 23.347], [5.6, 6.009, 20.788], [2.133, 6.841, 24.445], [9.123, 5.592, 22.865], [7.385, 7.989, 24.872], [9.12, 0.341, 22.854], [0.382, 7.987, 24.868], [0.425, 4.884, 21.324], [0.382, 4.178, 23.342], [1.868, 4.052, 19.308], [9.558, 7.248, 19.896], [8.918, 1.787, 18.887], [5.635, 8.311, 23.056], [9.27, 4.272, 19.364], [2.131, 5.59, 22.862], [2.757, 0.125, 16.508], [0.258, 8.158, 18.539], [7.38, 2.736, 24.869], [7.382, 9.427, 23.337], [9.129, 3.065, 23.053], [9.067, 5.58, 20.837], [9.131, 8.311, 23.053], [0.381, 9.426, 23.338], [7.377, 0.294, 24.811], [1.749, 7.359, 19.749], [7.709, 8.296, 19.695], [7.414, 9.697, 21.086], [9.128, 1.591, 24.439], [5.63, 3.065, 23.056], [2.051, 0.429, 20.762], [5.634, 5.593, 22.863], [1.8, 9.766, 18.776], [0.219, 9.062, 16.485], [0.193, 2.951, 18.72], [5.606, 2.438, 19.474], [3.884, 0.291, 24.81], [2.134, 3.062, 23.05], [0.382, 2.734, 24.862], [9.233, 0.533, 20.582], [5.629, 0.342, 22.852], [3.883, 7.986, 24.867], [7.317, 4.369, 21.152], [2.132, 8.312, 23.053], [7.44, 6.845, 21.115], [5.634, 6.84, 24.45], [3.704, 9.614, 21.05], [3.697, 3.067, 19.488], [5.63, 1.587, 24.44], [7.607, 3.534, 17.309], [7.489, 1.685, 20.909], [0.374, 0.294, 24.81], [5.651, 0.818, 20.769], [0.474, 1.741, 20.451], [2.225, 5.626, 20.697], [9.298, 9.628, 19.082], [1.396, 7.092, 17.133], [0.409, 9.789, 21.255], [7.379, 5.544, 24.827], [9.131, 6.842, 24.449], [3.879, 2.734, 24.869], [3.882, 4.178, 23.344], [2.129, 0.339, 22.857], [3.754, 1.672, 21.038], [3.882, 5.544, 24.819], [3.804, 6.924, 21.221], [6.998, 8.977, 17.884], [8.624, 2.783, 15.155], [10.232, 6.974, 15.204], [6.121, 5.103, 18.922], [2.666, 1.439, 18.763], [2.013, 8.015, 14.834], [3.912, 6.082, 18.848], [5.765, 10.424, 16.375], [8.616, 0.298, 16.359], [5.626, 9.667, 17.662], [10.113, 3.762, 16.931], [5.682, 7.8, 19.794], [5.342, 10.428, 18.988], [0.949, 7.83, 15.85], [4.44, 8.658, 17.623], [7.778, 7.656, 15.326], [4.689, 8.039, 15.075], [8.714, 3.771, 16.27], [8.814, 6.809, 15.969], [5.256, 6.041, 16.639], [4.283, 3.93, 17.701], [9.097, 7.078, 17.451], [1.976, 0.485, 17.684], [4.906, 5.318, 17.884], [0.629, 1.208, 17.504]]}, "structure_after_r2SCAN": {"cell_angstrom": [10.5, 10.5, 30.0], "elements": "O O Si O O O O Si O O O Si O O O Si O Si Si O O O O O O O Si O Si Si O O O Si O O Si O Si O Si O O O O Si O O Si O Si O O O O Si O O Si O O Si Si O O Si Si O Si Si O O O Hf O Hf O Hf Hf Hf Hf Hf O O O O O Hf O O O O O O O Hf O Hf O Hf O Hf O O Hf O Hf O Hf O O O Hf O O O O Hf O O O O O Hf O Hf Hf O O O Hf O Hf O O O O Hf O Hf O O O O O O O O O O O O Ba P O O O P O O Ba P P O O O P P O", "tags": "0111011001111001111101001101100101010000011001100000110001111011000011011112221212222212111212112221222111221211112221221212112112111111222221211111111111111111111111111", "positions_angstrom": [[8.967, 6.445, 8.171], [9.96, 10.394, 12.646], [1.361, 3.402, 11.943], [5.044, 6.784, 9.723], [9.405, 0.626, 8.057], [8.599, 6.136, 12.416], [9.202, 4.85, 10.251], [9.169, 3.607, 6.302], [5.308, 5.463, 5.344], [5.537, 3.032, 12.876], [7.932, 8.842, 12.52], [7.682, 7.37, 11.899], [3.753, 7.899, 11.725], [7.286, 8.563, 7.935], [1.901, 3.538, 7.584], [0.783, 0.358, 11.826], [8.424, 0.022, 10.504], [2.019, 4.342, 8.984], [9.642, 10.337, 9.435], [2.897, 9.44, 9.69], [4.008, 9.13, 7.424], [3.603, 4.734, 9.121], [6.119, 5.39, 7.776], [0.86, 5.498, 8.844], [4.55, 10.472, 11.413], [7.518, 0.981, 12.837], [3.455, 10.267, 8.419], [8.023, 3.517, 12.09], [3.313, 9.404, 11.252], [6.698, 5.622, 6.224], [3.082, 10.198, 5.262], [0.465, 0.317, 10.223], [2.336, 0.606, 7.596], [8.422, 10.325, 12.12], [7.866, 4.524, 5.877], [1.073, 1.86, 12.261], [9.377, 0.523, 6.43], [7.292, 7.122, 5.868], [1.704, 3.716, 5.982], [3.676, 7.601, 5.128], [1.979, 0.696, 6.001], [2.044, 9.889, 12.12], [6.115, 7.072, 12.216], [3.804, 6.419, 7.308], [4.608, 0.813, 8.942], [4.21, 3.631, 12.103], [6.404, 1.838, 10.728], [8.884, 2.026, 5.978], [8.414, 7.812, 8.846], [9.402, 3.874, 7.887], [4.685, 5.792, 8.499], [0.396, 0.261, 5.853], [1.582, 3.562, 10.331], [2.729, 3.741, 12.77], [2.661, 4.949, 5.419], [9.754, 5.168, 8.792], [0.123, 4.007, 5.62], [0.09, 4.308, 12.397], [6.901, 2.376, 12.208], [4.476, 5.193, 11.723], [7.799, 7.481, 10.292], [7.172, 8.71, 6.301], [9.109, 4.692, 11.848], [3.989, 2.557, 10.883], [8.358, 9.813, 5.932], [4.127, 9.036, 5.807], [3.829, 6.07, 5.725], [2.122, 2.226, 5.425], [4.816, 6.712, 11.322], [4.908, 1.283, 10.471], [5.762, 9.239, 5.635], [9.712, 8.765, 9.045], [4.047, 4.348, 20.791], [7.574, 3.154, 19.111], [8.53, 5.216, 15.458], [3.996, 9.391, 23.059], [0.494, 5.51, 24.539], [2.243, 1.554, 24.162], [3.796, 8.123, 19.311], [7.492, 4.147, 23.069], [5.709, 5.962, 20.518], [2.244, 6.807, 24.167], [9.234, 5.557, 22.587], [7.496, 7.955, 24.594], [9.232, 0.306, 22.576], [0.494, 7.952, 24.59], [0.527, 4.832, 21.036], [0.494, 4.144, 23.064], [1.974, 3.995, 19.024], [9.657, 7.214, 19.633], [9.03, 1.741, 18.614], [5.747, 8.276, 22.778], [9.367, 4.235, 19.086], [2.243, 5.556, 22.584], [2.839, 0.051, 16.209], [0.346, 8.104, 18.273], [7.491, 2.702, 24.591], [7.493, 9.393, 23.059], [9.24, 3.03, 22.775], [9.169, 5.545, 20.564], [9.243, 8.277, 22.775], [0.493, 9.392, 23.06], [7.488, 0.26, 24.533], [1.836, 7.292, 19.473], [7.797, 8.255, 19.428], [7.533, 9.661, 20.816], [9.24, 1.556, 24.161], [5.742, 3.03, 22.778], [2.167, 0.389, 20.481], [5.745, 5.559, 22.585], [1.877, 9.722, 18.492], [0.279, 8.998, 16.194], [0.286, 2.927, 18.439], [5.712, 2.425, 19.24], [3.995, 0.257, 24.532], [2.245, 3.027, 22.772], [0.494, 2.7, 24.584], [9.344, 0.488, 20.304], [5.741, 0.307, 22.574], [3.994, 7.951, 24.589], [7.423, 4.336, 20.875], [2.244, 8.277, 22.775], [7.546, 6.809, 20.847], [5.745, 6.806, 24.172], [3.836, 9.586, 20.744], [3.802, 3.018, 19.206], [5.742, 1.553, 24.162], [7.684, 3.441, 17.034], [7.61, 1.654, 20.644], [0.486, 0.259, 24.532], [5.762, 0.795, 20.506], [0.597, 1.696, 20.15], [2.322, 5.567, 20.423], [9.386, 9.587, 18.795], [1.48, 7.047, 16.857], [0.52, 9.753, 20.973], [7.491, 5.51, 24.549], [9.243, 6.807, 24.171], [3.991, 2.699, 24.591], [3.994, 4.143, 23.066], [2.241, 0.304, 22.579], [3.846, 1.641, 20.771], [3.994, 5.509, 24.541], [3.9, 6.87, 20.947], [7.103, 8.872, 17.58], [8.682, 2.75, 14.855], [10.303, 6.873, 14.953], [6.23, 5.069, 18.639], [2.85, 1.346, 18.466], [2.05, 7.945, 14.539], [4.01, 6.04, 18.554], [5.885, 10.349, 16.084], [8.73, 0.266, 16.144], [5.766, 9.625, 17.392], [10.176, 3.702, 16.638], [5.775, 7.76, 19.541], [5.591, 10.448, 18.689], [1.005, 7.764, 15.572], [4.538, 8.668, 17.402], [7.858, 7.594, 15.067], [4.703, 8.009, 14.87], [8.773, 3.712, 15.989], [8.883, 6.744, 15.716], [5.348, 6.0, 16.362], [4.395, 3.881, 17.42], [9.178, 7.001, 17.196], [2.096, 0.433, 17.404], [5.011, 5.269, 17.607], [0.768, 1.193, 17.234]]}, "run_times": ["melt and quench of 2 cells with the learned potential PET-MAD, 64 runs (169 atoms): 2,009 to 7,471 s each on 4 vCPUs (AMD EPYC, Intel Xeon).", "r²SCAN relaxation, 128 runs (169 atoms): 152 to 1,384 s each on 16 vCPUs (AMD EPYC, Intel Xeon).", "HSE06 single point, 4 runs (169 atoms): 619 to 763 s each on 16 vCPUs (AMD EPYC)."]}